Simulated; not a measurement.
{"formula": "SmTiO3Cl", "space_group": "C2/m", "property": "band gap under pressure", "method": {"name": "r²SCAN, from cells of slightly less and more volume with the shape and atoms relaxed, at 0 K", "program": "our DFT code", "known_error": "In our tests of r²SCAN on nine mostly stiff crystals without moments, the gap's dE/d ln V was on average 1.0 eV from the measured one and its dE/dP 7 meV per GPa, though a soft crystal's error per GPa can be many times that; none of those tests used our PAW files with 4f in the core."}, "notes": ["With 4f held in the core, the band edges are those of the other electrons, and the real crystal may have a 4f level between them.", "The remaining notes are on the crystal's structure and ground state.", "Sm is calculated as trivalent, with its 4f electrons held in the core, so their moment and levels are left out. Its PAW file is pslibrary's, regenerated with an added f projector that was set by agreement with VASP.", "Sm's empty 4f level may really lie below the conduction band, and narrow the gap.", "The gap in r²SCAN is usually too narrow, unless a real 4f level lies inside it."], "values": {"gap_slope_with_pressure_meV_per_GPa": 16.5, "gap_slope_with_log_volume_eV": -1.56, "least_direct_gap_slope_with_log_volume_eV": -1.43, "hydrostatic_bulk_modulus_GPa": 94.5}, "structure": {"cell": {"a": 9.767, "b": 3.945, "c": 10.098, "beta": 106.68}, "sites": [["Sm", "4i", 0.22, 0, 0.2055], ["Ti", "4i", 0.3794, 0, 0.5659], ["O", "4i", 0.1682, 0, 0.4385], ["O", "4i", 0.3519, 0, 0.7408], ["O", "4i", 0.4235, 0, 0.3793], ["Cl", "4i", 0.1124, 0, 0.9033]], "relaxed_in": "r²SCAN", "starting_structure": "a measured one from the Crystallography Open Database"}, "ground_state": {"method": "r²SCAN", "program": "our DFT code", "energy_above_hull_meV_per_atom": 0, "band_gap_eV": 3.76, "magnetic_order_without_4f_moments": "none"}, "notes_on_the_results": {"notes": ["With 2% less and more volume (steps of 0.02 in ln V), and the shape and atoms relaxed, the pressure changes by +2.00 and −1.78 GPa, which is a bulk modulus of 94.5 GPa. Each 1% of volume changes a by 0.22%, b by 0.24% and c by 0.48%, and the angles too.", "The r²SCAN gap changes by +31 meV when squeezed and by −31 meV when stretched, so dE/d ln V is −1.56 eV and dE/dP is 16.5 meV per GPa.", "The least direct gap changes by +29 meV when squeezed and by −28 meV when stretched, so its dE/d ln V is −1.43 eV and its dE/dP is 15.2 meV per GPa."]}, "run_times": {"this_property": ["Our DFT code, r²SCAN relaxation in a fixed cell, 7 runs (12 atoms, 200 k-points): from 14 s (4 steps) to 23 s (6 steps) on 16 vCPUs (AMD EPYC), summing to 1.9 min.", "Our DFT code, r²SCAN single point with band energies, 3 runs (12 atoms, 48 k-points, bands at 52 k-points): 12 to 13 s each on 4 vCPUs (AMD EPYC), summing to 37 s.", "Together these used 33 vCPU-minutes."]}}